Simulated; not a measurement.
{"formula": "CePtAl4Ge2", "space_group": "R-3m", "property": "magnetic ground state among collinear orders", "method": {"name": "r²SCAN", "program": "dft", "known_error": "On compounds of Ce, Yb and the actinides in our tests, it told rightly whether a magnet has a net moment or is an antiferromagnet in 29 of 41, and gave moments to 30 of 43 that have no magnetic order."}, "notes": ["The moments are spins alone, and a site's is that within a sphere whose radius is about 0.4 of its atom's shortest bond.", "The values with spin–orbit coupling rest on a further run, with no atom moved and the spins started along c. All the others leave it out. A small change in Ce's spin doesn't show that the coupling matters little.", "r²SCAN leaves the 4f electron of trivalent Ce at the Fermi level, which can make an insulator a metal. A partly filled 4f shell has several states in r²SCAN, and a calculation can end in one that is up to 0.1 eV per atom above the lowest.", "r²SCAN can give a metal moments that are too large, or that the real one lacks, and can choose the wrong order.", "The moment on Ce is the spin alone, without the orbital moment, which opposes the spin and is usually larger."], "caution": "Some of these results are doubtful; see the notes after them.", "structure": {"cell": {"a": 4.187, "c": 31.951}, "sites": [["Ce", "3a", 0, 0, 0], ["Pt", "3b", 0, 0, 0.5], ["Al", "6c", 0, 0, 0.1904], ["Al", "6c", 0, 0, 0.4211], ["Ge", "6c", 0, 0, 0.2749]], "relaxed_in": "r²SCAN", "starting_structure": "a calculated one from the Open Quantum Materials Database"}, "values": {"magnetic_order": "antiferromagnetic", "kind_of_order_is_decided_in_this_method": false, "net_moment_μB_per_formula_unit": 0.0, "site_moments_μB": {"Ce": [1.01, -1.01]}, "with_spin_orbit": {"sizes_of_spin_moments_μB": {"Ce": 0.99}}, "without_it_on_the_same_k_points": {"sizes_of_spin_moments_μB": {"Ce": 1.01}}, "list_of_orders_from_another_structure_or_filling": [{"order": "the ground state's order (spins opposed in 2/3 of the Ce–Ce pairs at 4.18 Å, 1/3 at 7.24 Å and half at 10.87 Å)", "energy_meV_per_magnetic_atom": -162}, {"order": "spins opposed in 2/3 of the Ce–Ce pairs at 4.18 Å, 2/3 at 7.24 Å and 1/3 at 10.87 Å", "energy_meV_per_magnetic_atom": -157}, {"order": "spins opposed in 2/3 of the Ce–Ce pairs at 4.18 Å, 2/3 at 7.24 Å and 2/3 at 10.87 Å", "energy_meV_per_magnetic_atom": -157}, {"order": "spins opposed in none of the Ce–Ce pairs at 4.18 Å, none at 7.24 Å and all at 10.87 Å", "energy_meV_per_magnetic_atom": -1.8}, {"order": "parallel spins", "energy_meV_per_magnetic_atom": 0}]}, "ground_state": {"method": "r²SCAN", "program": "dft", "energy_above_hull_meV_per_atom": 0}, "notes_on_the_results": {"notes": ["By their coarse meshes of k-points, the list's energies can be several meV off.", "The magnetic order is undecided, since the lowest states are too close to rank with confidence. One of them has a net moment of 1.0 μB per formula unit, and the values are for another. Spins are opposed in 2/3 of the Ce–Ce pairs at 4.19 Å.", "This is the lowest state found from six collinear starts. The list's distances and energies, per Ce, are from rougher runs with fewer k-points, on the structure to which parallel spins first relaxed. With the two compared states relaxed and with the full k-points, this state lies 0.5 meV per Ce below parallel spins. The list leaves out the state without moments, which lies at +181.", "Parallel spins gain 169 meV per Ce in another structure, to which an opposed order led, and the comparison allows for that. Much of that gain may come from another filling of the f orbitals, and not from the atoms' moves.", "The list is from before parallel spins gained 169 meV per Ce, so its differences hold much of that gain, and aren't couplings of the spins."]}}